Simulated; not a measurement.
{"formula": "Ba2Pd3AuSn4", "space_group": "P-4m2", "property": "Mössbauer parameters", "of": {"nucleus": "197Au"}, "method": {"name": "r²SCAN", "program": "dft", "known_error": "Those of linear gold(I) were 11 to 38% too small, and those of square-planar gold(III) up to 1.9 mm/s off, most of all where the measured one is near zero."}, "notes": ["Spin–orbit coupling is left out, which can move the gradients at and beside Au and Sn. In our tests it moved some heavy elements' by next to nothing, and Bi's in Bi₂Se₃ by over half.", "The line was fitted to shifts from −1.47 to +2.45 mm/s, so one outside that range may be further off."], "values": {"sites": {"Au": {"isomer_shift_mm_per_s": null, "quadrupole_splitting_mm_per_s": 0.63, "Vzz_1e21_V_per_m2": 5.92, "asymmetry": 0, "Vzz_axis": "along c"}}}, "structure": {"cell": {"a": 4.776, "c": 10.905}, "sites": [["Ba", "2g", 0, 0.5, 0.247], ["Pd", "1a", 0, 0, 0], ["Pd", "2g", 0, 0.5, 0.6236], ["Au", "1b", 0.5, 0.5, 0], ["Sn", "1c", 0.5, 0.5, 0.5], ["Sn", "1d", 0, 0, 0.5], ["Sn", "2g", 0, 0.5, 0.8747]], "relaxed_in": "r²SCAN", "starting_structure": "a calculated one from the Alexandria database"}, "ground_state": {"method": "r²SCAN", "program": "dft", "energy_above_hull_meV_per_atom": 7, "magnetic_order": "none"}, "notes_on_the_results": {"notes": ["The parameters are for atoms at rest. Velocities are for the γ ray of 77.3 keV. The splitting has the sign of eQVzz, for the ground level's tabulated quadrupole moment Q of +547 mb (Stone, IAEA, INDC(NDS)-0833, 2021).", "At Au the isomer shift comes out as +3.32 mm/s.", "By Löwdin's projections in the DFT code, Au's d orbitals hold 9.63 electrons, and dxy + dx²−y² − (dxz + dyz)/2 − dz² is −0.01, with z along the axis of Vzz. These counts move charge from anions to cations, so they compare only between sites with like neighbours, and to about 0.03 electron. A positive imbalance makes Vzz more positive, but uneven p orbitals, which aren't counted, often outweigh it.", "The isomer shift is against a source in Pt, from the density at the nucleus by a straight line that is fitted to the measured shifts of 12 sites. It misses those by nearly a fifth of their range, so the shift isn't given as a value."]}, "run_times": {"this_property": ["r²SCAN single point with electric field gradients (10 atoms, 1,620 k-points): 85 s on 4 vCPUs (Intel Xeon).", "r²SCAN single point with electric field gradients on a coarser k-mesh as a check (10 atoms, 768 k-points): 76 s on 4 vCPUs (Intel Xeon).", "r²SCAN single point (10 atoms, 384 k-points): 50 s on 4 vCPUs (AMD EPYC).", "Together these used 14 vCPU-minutes."]}}